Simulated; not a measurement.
{"formula": "GaC3NH12", "space_group": "R3m", "property": "electric field gradients and quadrupole couplings", "method": {"name": "r²SCAN+rVV10", "program": "dft", "known_error": "In our tests on 74 crystals, 83 quadrupole couplings of various elements lay typically 10% from the measured ones, and within 25% four times in five, though small ones can be far off."}, "notes": ["The gradients are for atoms at rest. Vzz is the tensor's principal value of largest size. A coupling is the size of eQVzz/h, for the isotope's tabulated quadrupole moment Q (Stone, IAEA, INDC(NDS)-0833, 2021). A site's number counts its element's sites in the structure's order.", "Our tests had no ²H, and no ¹⁴N in a molecule. Where water or a CH₃, NH₃ or NH₄ group turns, a measured coupling is an average, and can be far smaller.", "The remaining notes are on the crystal's structure and ground state.", "In a crystal of molecules, the gap in r²SCAN+rVV10 was typically 35 to 45% narrower than by G₀W₀ in our tests."], "values": {"sites": {"N": {"Vzz_1e21_V_per_m2": -6.79, "asymmetry": 0.0, "isotope": "14N", "quadrupole_coupling_size_MHz": 3.35, "highest_NQR_line_MHz": 2.52}, "H1": {"Vzz_1e21_V_per_m2": 2.67, "asymmetry": 0.07, "isotope": "2H", "quadrupole_coupling_size_MHz": 0.184, "highest_NQR_line_MHz": 0.141}, "H2": {"Vzz_1e21_V_per_m2": 1.09, "asymmetry": 0.05, "isotope": "2H", "quadrupole_coupling_size_MHz": 0.075, "highest_NQR_line_MHz": 0.058}, "H3": {"Vzz_1e21_V_per_m2": 2.73, "asymmetry": 0.06, "isotope": "2H", "quadrupole_coupling_size_MHz": 0.189, "highest_NQR_line_MHz": 0.145}, "Ga": {"Vzz_1e21_V_per_m2": 19.0, "asymmetry": 0.0, "Vzz_axis": "along c (towards a neighbouring N)", "isotope": "69Ga", "quadrupole_coupling_size_MHz": 78.4, "highest_NQR_line_MHz": 39.2}, "C": {"Vzz_1e21_V_per_m2": 3.06, "asymmetry": 0.06}}}, "structure": {"cell": {"a": 9.101, "c": 6.494}, "sites": [["N", "3a", 0, 0, 0.0033], ["H", "9b", 0.0889, 0.9111, 0.248], ["H", "9b", 0.2361, 0.7639, 0.3049], ["H", "18c", 0.023, 0.2417, 0.0237], ["Ga", "3a", 0, 0, 0.6852], ["C", "9b", 0.0882, 0.9118, 0.0794]], "relaxed_in": "r²SCAN+rVV10", "starting_structure": "a measured one from the Crystallography Open Database"}, "ground_state": {"method": "r²SCAN+rVV10", "program": "dft", "energy_above_hull_meV_per_atom": 195, "magnetic_order": "none"}, "notes_on_the_results": {"notes": ["By Löwdin's projections, Ga's p orbital along the axis of Vzz holds 0.35 electrons, and the two across it 0.76 each on average. These counts move charge from anions to cations, so they compare only between sites with like neighbours, and to about 0.03 electron. In our tests such counts followed large changes of a gradient, but not always those of about 10%.", "The remaining notes are on the crystal's structure and ground state.", "Its volume ends 7% smaller than in the measured structure from which it began. The calculation leaves out thermal and zero-point expansion."]}, "run_times": {"this_property": ["r²SCAN+rVV10 single point with electric field gradients (17 atoms, 224 k-points): 14 s on 4 vCPUs (Intel Xeon).", "r²SCAN+rVV10 single point (17 atoms, 224 k-points): 24 s on 4 vCPUs (Intel Xeon).", "Together these used 2.5 vCPU-minutes."]}}